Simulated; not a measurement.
{"formula": "ZrAgZn17", "space_group": "R3m", "property": "Bader charges", "method": {"name": "r²SCAN, with Bader's analysis of the density", "program": "our DFT code", "known_error": "In our tests on over 100 crystals, our DFT code's and VASP's mean charges of an element differed by 0.01 e in the median, and by about 0.3 e at most, in perchlorates, where our DFT code's match a calculation with all the electrons."}, "notes": ["Sites are numbered by element in the order of the structure's list, and are given only where an element's atoms differ by 0.05 e or more.", "A Bader charge is not an oxidation state: in a salt it's usually smaller, and in an alloy it also counts how the atoms share the space.", "Our own script averages the atoms' charges, and gives any maximum of the density on a bond between two like atoms of a non-metal or metalloid to those atoms.", "Electrons between the atoms, as in an electride, count as an atom's unless the density has a maximum there."], "structure": {"cell": {"a": 8.677, "c": 13.098}, "sites": [["Zr", "3a", 0, 0, -0.0001], ["Ag", "3a", 0, 0, 0.2597], ["Zn", "3a", 0, 0, 0.5732], ["Zn", "3a", 0, 0, 0.7701], ["Zn", "9b", 0.1629, 0.8371, 0.1577], ["Zn", "9b", 0.1669, 0.8331, 0.8452], ["Zn", "9b", 0.1685, 0.8315, 0.5096], ["Zn", "18c", 0.0238, 0.3475, 0.3379]], "relaxed_in": "r²SCAN", "starting_structure": "a calculated one from the Alexandria database"}, "values": {"mean_charges_e": {"Zr": 1.44, "Ag": -0.2, "Zn": -0.07}, "charges_of_unlike_sites_e": {"Zn1": 0.06, "Zn2": -0.12, "Zn3": -0.08, "Zn4": -0.05, "Zn5": -0.15, "Zn6": -0.06}, "mean_basin_volumes_Å3": {"Zr": 16.6, "Ag": 20.3, "Zn": 14.6}}, "ground_state": {"method": "r²SCAN", "program": "our DFT code", "energy_above_hull_meV_per_atom": 26, "magnetic_order": "none"}, "run_times": {"this_property": ["Our DFT code, r²SCAN single point with Bader charges (19 atoms, 400 k-points): 61 s on 16 vCPUs (Intel Xeon)."]}}